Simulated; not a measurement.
{"formula": "ScHf2Zr", "space_group": "R3m", "property": "optical response and colour of a metal", "method": {"name": "r²SCAN", "program": "dft", "known_error": "In our tests on 21 metals, its reflectance near 633 nm missed the measured one by 4 percentage points in the median, but by 19 to 28 in copper, TiN and AuAl₂, and in an earlier test by 38 in VN."}, "notes": ["The spectrum is that of independent particles, without local fields or spin–orbit coupling. The free electrons' damping isn't calculated, but taken as 0.1 eV. The transitions between bands are smeared by 0.1 eV, and their lifetimes, which would smooth peaks and dips, are left out.", "A reflectance is a flat surface's at normal incidence, and the colour is that of its mirror reflection in daylight. They and ε are means over polarisations. The film is free-standing and has that mean ε, and the sunlight is AM1.5G. The sphere is far smaller than the wavelength, and a value for a range is a mean over photon energy.", "The lowest plasmon is taken as the first energy at which ε₁ rises through zero with an ε₂ under 2, or under 5 if that zero is sharp. The strongest peak of energy loss can lie far higher. Over 8 eV ε₁ often grazes zero, so the plasmon can be many eV wide, and another zero could have counted. Its energy hasn't been tested against measurement."], "structure": {"cell": {"a": 3.222, "c": 30.883}, "sites": [["Sc", "3a", 0, 0, 0], ["Hf", "3a", 0, 0, 0.2491], ["Hf", "3a", 0, 0, 0.4179], ["Zr", "3a", 0, 0, 0.8339]], "relaxed_in": "r²SCAN", "starting_structure": "a calculated one from the Alexandria database"}, "values": {"unscreened_plasma_energy_of_free_electrons_eV": 3.63, "least_unscreened_plasma_energy_over_polarisations_eV": 2.98, "polarisation_of_plasmon_and_onset": "across c", "lowest_plasmon_eV": 15.84, "interband_onset_eV": null, "reflectance_percent": {"450 nm": 50, "550 nm": 55, "633 nm": 55, "650 nm": 55}, "permittivity_at_633_nm": {"ε1": -1.8, "ε2": 19}, "interband_ε2": {"0.5 eV": 79, "0.75 eV": 49, "1 eV": 37, "1.25 eV": 33, "1.5 eV": 24, "2 eV": 19, "3 eV": 13, "5 eV": 7.8}, "plasmonic_quality_−ε1/ε2_at_633_nm": 0.1, "colour_CIELAB": {"L*": 79, "a*": -1, "b*": 4, "C*": 4}, "sunlight_absorbed_by_an_opaque_piece_percent": 40, "daylight_through_a_10_nm_film_percent": 25, "width_of_hyperbolic_range_eV": 0.0, "absorption_of_a_small_sphere_in_water_um2_per_um3": {"400 to 700 nm": 17, "700 to 1350 nm": 5.2}, "mean_interband_ε2_from_800_to_2500_nm": 41}, "ground_state": {"method": "r²SCAN", "program": "dft", "energy_above_hull_meV_per_atom": 74, "magnetic_order": "none"}, "notes_on_the_results": {"notes": ["The free electrons' plasma energy is 3.63 eV (3.9 across c and 3.0 along c). The plasmon is given for light polarised across c, where the crystal conducts best. That polarisation's ε₁ first rises through zero at 1.88 eV, but with an ε₂ of 20 that is too damped to count as a plasmon. The lowest zero that is sharp, or has little loss, is the plasmon at 15.84 eV.", "For light polarised across c, the ε₂ of the transitions between bands is already over 1 at 0.3 eV, the lowest energy that is looked at, so no onset is given. A clear window, in which it stays under 1 just above the plasmon, is looked for only where the plasmon lies under 5 eV.", "At 633 nm, depending on the polarisation, it reflects 54% across c and 57% along c, a contrast of 3 points.", "The absorption of a small sphere of it in water has no strong, clear peak between 0.5 and 5 eV, but rises to 68 μm² per μm³ by 5 eV. The sphere's plasmon needs ε₁ near −3.5 and a small ε₂.", "From 1.88 eV to 1.93 eV, ε₁ is negative for one polarisation and positive for another. But to count as hyperbolic it has to be larger in size than ε₂ in both, and no such range is 0.05 eV wide. Within that stretch it comes nearest at 1.92 eV, where ε is 0.05 + 20i across c and −5.9 + 15i along c."]}, "run_times": {"this_property": ["r²SCAN single point with independent-particle optics (4 atoms, 784 k-points, 87 bands, k·p interpolation between the k-points): 83 s on 4 vCPUs (Intel Xeon)."]}}